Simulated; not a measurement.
{"formula": "Cs2CuNbSe4", "space_group": "Fddd", "property": "the gap's shift by zero-point motion and by warming, and its slope", "method": {"name": "the gap with temperature, starting from the crystal as relaxed in r²SCAN+rVV10", "program": "VASP 6.6.1; our DFT code; the learned potential PET-OMAD; the learned potential PET-MAD", "settings": {"functional": "r2SCAN"}, "run_in": "r²SCAN", "by_quantity": ["band gap: r²SCAN+rVV10's gap plus its shift to 300 K, by r²SCAN's harmonic phonons, and in part a learned potential's expansion of a structure that it relaxed and DFT didn't", "slope of the gap with temperature, zero-point shift of the gap: r²SCAN's harmonic phonons, and in part a learned potential's expansion of a structure that it relaxed and DFT didn't"], "in_general": "Second-order perturbation theory (Allen, Heine and Cardona, non-adiabatic) shifts the ground state's band edges by PBEsol's or r²SCAN's harmonic phonons, corrected for long polar waves. Thermal expansion comes from a learned potential, which relaxes the crystal itself, and its effect from the ground state's method. Anharmonicity, spin–orbit coupling and excitons are omitted. PBE's zero-point shifts mostly lie within 25% of measured ones (Miglio and others, 2020), and slopes are usually too gentle. A run that names no functional takes r²SCAN where the tool allows that for the crystal, and otherwise PBEsol. In our tests on 15 crystals, r²SCAN's zero-point shifts were 40% over measured ones at the median. PBEsol's shifts are ABINIT's or Quantum ESPRESSO 7.5's, with our own pseudopotentials. r²SCAN's are VASP's, from displaced supercells. Our scripts join the sums and work out α, the expansion, supercells' force constants and, outside ABINIT, the longest waves."}, "caution": "Some of these results are doubtful; see the notes after them.", "structure": {"origin_choice": 2, "cell": {"a": 5.773, "b": 14.454, "c": 25.259}, "sites": [["Cs", "16g", 0.125, 0.125, 0.4461], ["Cu", "8a", 0.125, 0.125, 0.125], ["Nb", "8b", 0.125, 0.125, 0.625], ["Se", "32h", 0.1219, 0.2796, 0.9295]], "relaxed_in": "r²SCAN+rVV10", "starting_structure": "a measured one from the Crystallography Open Database"}, "values": {"zero-point_shift_of_the_gap_with_r²SCAN's_phonons_in_meV": -128, "shift_of_the_gap_at_300_K_from_the_static_crystal's_with_r²SCAN's_phonons_in_meV": -287, "change_of_the_gap_with_temperature_near_300_K_with_r²SCAN's_phonons_in_meV/K": -0.687, "change_of_the_gap_with_temperature_near_300_K_at_a_fixed_lattice_with_r²SCAN's_phonons_in_meV/K": -0.689, "zero-point_shift_of_the_gap_at_a_fixed_lattice_with_r²SCAN's_phonons_in_meV": -127, "shift_of_the_gap_at_300_K_at_a_fixed_lattice_with_r²SCAN's_phonons_in_meV": -289, "band_gap_at_300_K_with_r²SCAN's_phonons_in_eV": 1.59, "Fröhlich_coupling_α_of_the_more_strongly_coupled_carrier_with_r²SCAN's_phonons": 4.5}, "notes_on_the_results": {"notes": ["The gap with temperature, by the non-adiabatic theory of Allen, Heine and Cardona in VASP, with r²SCAN's electrons and harmonic phonons in the ground state's own cell. Between the ground state's band edges this calculation has a gap of 1.90 eV.", "At a fixed lattice, zero-point motion moves the valence edge (at a point near k = (0.57, 0.08, 0.08)) by +63 meV and the conduction edge (at Γ) by −64, and so the gap by −127. At 300 K these are +142, −147 and −289 meV.", "For comparison, the long-range field of polar phonons alone would bind a hole by 53 meV (α = 4.2, with ⟨√m⟩² = 2.6 electron masses), and an electron by 57 meV (α = 4.5, with ⟨√m⟩² = 3 electron masses). That is Fröhlich's αħω, with ε∞ = 4.6, ε₀ = 6.8 and a mean polar phonon of 13 meV. The Born charges and ε∞ are by perturbation theory in our DFT code, with r²SCAN.", "The phonons' mean energy is 16 meV. The atoms' root mean square displacements along one axis at 0 and 300 K are, in pm: Cu 5.3 and 14.6; Se 5.0 and 14.5; Nb 3.9 and 11.6; Cs 5.0 and 15.8.", "The thermal expansion is by the quasi-harmonic approximation to first order, in the learned potential PET-OMAD, on a structure that the potential relaxed and DFT didn't. Put on the ground state's own cell, it changes the volume by +0.53% at 0 K and +3.39% at 300 K, by which temperature it has changed a by −0.04%, b by +2.29% and c by +1.12%. In r²SCAN+rVV10 that moves the gap by −1 and +2 meV, with a slope of +0.002 meV/K near 300 K. A second learned potential, PET-MAD, gives its own expansion, likewise of a structure that it relaxed, by which the gap in r²SCAN+rVV10 moves by −2 and −8 meV, with a slope of −0.027 meV/K. Such potentials' expansions are typically 10 to 20% off measurement, and they often err on which axis expands more.", "In all, the gap lies −128 meV from the static crystal's at 0 K, and −287 meV at 300 K. Near 300 K it changes by −0.687 meV/K: −0.689 by vibrations and +0.002 by expansion. With r²SCAN+rVV10's static gap of 1.87 eV, that leaves 1.59 eV at 300 K.", "The phonons were calculated in one supercell, of 48 atoms and with one wave vector for its electrons, and interpolated to a mesh of 14×14×14, with a correction for longer polar waves. Halving that mesh moves the shifts at 0 and 300 K by 16 and 5 meV, and the slope by 0.04 meV/K. The sum's broadening, of 20 meV, makes the polar phonons' part of the slope a tenth or two too steep. A few long sound waves come out imaginary or next to zero from the interpolation, and the imaginary ones are left out."], "on_the_method": {"caveats": ["A few long sound waves come out imaginary or next to zero from the interpolation, and the imaginary ones are left out.", "A second learned potential, PET-MAD, gives its own expansion, likewise of a structure that it relaxed, by which the gap in r²SCAN+rVV10 moves by −2 and −8 meV, with a slope of −0.027 meV/K. Such potentials' expansions are typically 10 to 20% off measurement, and they often err on which axis expands more."]}}, "run_times": {"this_calculation": ["Our DFT code, r²SCAN single point (16 atoms, 45 k-points): 12 s on 4 vCPUs (AMD EPYC).", "Our DFT code, r²SCAN DFPT permittivity and Born charges with their ground state (16 atoms, 45 k-points, further k-points of its own for the field's response): 34 s on 16 vCPUs (AMD EPYC).", "The learned potential PET-OMAD, relaxation, and quasi-harmonic phonons in supercells (16-atom unit cell): 2.7 min on 4 vCPUs (AMD EPYC).", "Our DFT code, r²SCAN+rVV10 single point, 7 runs (16 atoms, 80 k-points): 8 to 25 s each on 16 vCPUs, summing to 1.8 min.", "Our DFT code, r²SCAN+rVV10 single point with band energies, 7 runs (16 atoms, 20 k-points, bands at 17 k-points): 7 to 25 s each on 16 vCPUs, summing to 1.9 min.", "Our DFT code, r²SCAN+rVV10 single point with band energies (16 atoms, 20 k-points, bands at 1 k-point): 11 s on 4 vCPUs (AMD EPYC).", "The learned potential PET-MAD, relaxation, and quasi-harmonic phonons in supercells (16-atom unit cell): 3.3 min on 4 vCPUs (AMD EPYC)."]}}